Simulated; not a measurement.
{"formula": "MgHgSi2P4", "space_group": "I-4", "property": "Raman spectrum", "method": {"name": "harmonic modes at Γ, from force constants, Born charges and Raman tensors by perturbation theory in r²SCAN, with Placzek's formula for a powder's areas at 532 nm and 300 K, off resonance", "program": "The DFT code, with our own scripts for the modes, their symmetries and their areas", "known_error": "In our tests on 40 insulators, half of 110 measured Raman lines were met within 1.4%, and nine in ten within 7%; the line of largest area was the one that is measured strongest in 8 of 10 crystals (whose spectra we took from memory), and no efficiency was set against a measured one."}, "notes": ["Strongest means of largest area. Widths aren't calculated, and a narrow line may stand taller.", "Only a few kinds of bond are examined in naming a mode's motion, so it may also stretch others.", "Stability away from Γ wasn't calculated.", "The values leave out spin–orbit coupling.", "The remaining notes are on the crystal's structure and ground state.", "The gap in r²SCAN is typically 20 to 30% too narrow, by our tests."], "caution": "Some of these results are doubtful; see the notes after them.", "structure": {"cell": {"a": 5.675, "c": 10.427}, "sites": [["Mg", "2a", 0, 0, 0], ["Hg", "2c", 0, 0.5, 0.25], ["Si", "2b", 0, 0, 0.5], ["Si", "2d", 0, 0.5, 0.75], ["P", "8g", 0.2064, 0.7467, 0.6231]], "relaxed_in": "r²SCAN", "starting_structure": "a calculated one from the Open Quantum Materials Database"}, "values": {"lines_allowed_by_symmetry": 15, "strongest_line_cm-1": 71, "strongest_line_percent_of_area": 19, "strongest_line_efficiency_1e-9_per_cm_per_sr": 590, "total_efficiency_1e-9_per_cm_per_sr": 3000, "lines": [{"frequency_cm-1": 70, "symmetry": "E", "area_percent_of_strongest": 99, "kinetic_energy_and_motion": "Hg 41%, P 33%"}, {"frequency_cm-1": 71, "symmetry": "B", "area_percent_of_strongest": 100, "kinetic_energy_and_motion": "Hg 47%, P 27%, Si 21%"}, {"frequency_cm-1": 170, "symmetry": "B", "area_percent_of_strongest": 29, "kinetic_energy_and_motion": "Mg 53%, P 27%, Si 20%"}, {"frequency_cm-1": 182, "symmetry": "E", "area_percent_of_strongest": 94, "kinetic_energy_and_motion": "P 49%, Si 27%, Mg 20%"}, {"frequency_cm-1": 249, "symmetry": "E", "area_percent_of_strongest": 18, "kinetic_energy_and_motion": "P 67%, Si 25%"}, {"frequency_cm-1": 288, "symmetry": "B", "area_percent_of_strongest": 62, "kinetic_energy_and_motion": "P 80%, Si 16%"}, {"frequency_cm-1": 292, "symmetry": "A", "area_percent_of_strongest": 46, "kinetic_energy_and_motion": "P 100%"}, {"frequency_cm-1": 322, "symmetry": "A", "area_percent_of_strongest": 7, "kinetic_energy_and_motion": "P 100%"}, {"frequency_cm-1": 343, "symmetry": "E", "area_percent_of_strongest": 1, "kinetic_energy_and_motion": "Mg 56%, P 34%"}, {"frequency_cm-1": 360, "symmetry": "B", "area_percent_of_strongest": 8, "kinetic_energy_and_motion": "P 43%, Mg 34%, Si 22%"}, {"frequency_cm-1": 381, "symmetry": "A", "area_percent_of_strongest": 26, "kinetic_energy_and_motion": "P 100%; stretches Si–P"}, {"frequency_cm-1": 442, "symmetry": "B", "area_percent_of_strongest": 1, "kinetic_energy_and_motion": "Si 61%, P 38%; stretches Si–P"}, {"frequency_cm-1": 449, "symmetry": "E", "area_percent_of_strongest": 3, "kinetic_energy_and_motion": "Si 59%, P 40%; stretches Si–P"}, {"frequency_cm-1": 479, "symmetry": "E", "area_percent_of_strongest": 14, "kinetic_energy_and_motion": "Si 53%, P 46%; stretches Si–P"}, {"frequency_cm-1": 479, "symmetry": "B", "area_percent_of_strongest": 8, "kinetic_energy_and_motion": "P 53%, Si 47%; stretches Si–P"}], "optical_modes_by_where_symmetry_allows_them": {"Raman": "3A", "Raman and infrared": "6B + 6E"}, "mean_electronic_permittivity": 9.74}, "ground_state": {"method": "r²SCAN", "program": "dft", "energy_above_hull_meV_per_atom": 0, "magnetic_order": "none"}, "notes_on_the_results": {"notes": ["The line at 70 cm⁻¹ is 99% as strong as the strongest, so a small error could make them change places.", "A spectrum might not resolve the strongest and the line at 70.1 cm⁻¹. As one line, they would have an efficiency of 1168 × 10⁻⁹ per cm and steradian, but only vibrations that symmetry makes equal count as one line here.", "In the vibration at 71 cm⁻¹, with the largest move of an atom taken as 0.1 Å, the first-order changes of length include −0.04 to +0.04 Å for Hg–P (2.57 Å long).", "With a least direct gap of only 1.84 eV in r²SCAN, the Raman strengths are rough, and in our test a gap of 1.2 eV gave ZnO the wrong strongest line. They grow fast as a gap narrows, so any error in the gap shows in them, and a laser of 2.33 eV that is near the real gap, or above it, gives other strengths, by resonance.", "Polar modes are given at their transverse frequencies, with only the Raman area that is scattered within about 15 cm⁻¹ of those. Their longitudinal and oblique waves scatter at other frequencies, up to 507 cm⁻¹, and are left out of the lines, the total and the shares."]}, "run_times": {"this_property": ["r²SCAN DFPT Γ-point phonons, permittivity and Born charges with their ground state (8 atoms, 5×5×5 k-mesh, further k-points of its own for the field's response): 32 s on 16 vCPUs (AMD EPYC).", "r²SCAN DFPT Raman tensors and χ⁽²⁾ with their ground state (8 atoms, 4×4×4 k-mesh, 8×8×8 k-mesh for the density and further k-points of its own for the field's response): 3.8 min on 16 vCPUs (AMD EPYC).", "Together these used 69 vCPU-minutes."]}}